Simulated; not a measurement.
{"series": "RhCl3*, on the clean faces of conductors", "what_changes": "the face", "about": "These values are gathered from the members' own records, and the series may have further members that aren't given here. A pair of members is compared in the methods that have both. The methods disagree on it if two put it in opposite orders, each by more than any stated margin, and it's otherwise too close to tell if one is within that margin. Signs are counted likewise. A percentage is null where the mean size is within the margin. Agreement between methods doesn't show that they're right.", "quantities": [{"quantity": "the energy of RhCl3(g) → RhCl3*, in eV", "methods_and_checks": ["Plane-wave PAW DFT. rev-vdW-DF2 made the structures and vibrations, from starts that learned potentials proposed, and r²SCAN+rVV10, optB88-vdW and RPBE are single points on those structures. optB88-vdW is close kin to rev-vdW-DF2, so their agreement shows little, and RPBE has no dispersion, so it binds large fragments too weakly. A star marks what is adsorbed. Each fragment is alone in its cell on a clean face, where a film that grows is crowded and rough. Energies are electronic, with no zero-point energy unless they say so. Against 9 binding energies of H, O and small molecules on Ru, Rh and Ir, derived from measurements, the mean absolute error was 0.33 eV (29% of the mean size) in rev-vdW-DF2, 0.49 (43%) in r²SCAN+rVV10, 0.33 (29%) in optB88-vdW and 0.29 (25%) in RPBE. In rev-vdW-DF2, all of them were too strong. RPBE's error is mostly that of NH₃ and two alkanes, which it binds too weakly or not at all. In rev-vdW-DF2, 7 differences between them of over 0.2 eV (0.61 on average) were 25% off, and 100% had the right sign. So rev-vdW-DF2 missed our pass mark (0.2 eV and 25%, with differences under 50% off and 85% right in sign). Trends between faces are barely tested. No measured case had a halogen, a precursor or a large ligand, or was on Mo or a compound. In all 26 whole reactions that were checked against tabulated enthalpies (of metal halides, carbonyls and RuO₄), all four methods put the way from the gaseous precursor to the film too far uphill, by a mean 1.6 to 1.9 eV a molecule (47% to 57% of the mean size). Their spread doesn't show this error, and how it's shared among the steps is unknown."], "members": [{"member": "MnP-type RhSi(011)", "note": "In DFT 1 of its 5 starts didn't stay whole, and the lowest of those became RhCl2* + Cl*, so this minimum may be a high and short-lived one, whose energy is no guide to how strongly the face binds it.", "rev-vdW-DF2": -4.79, "r²SCAN+rVV10": -4.97, "optB88-vdW": -4.83, "RPBE": -3.38}, {"member": "Rh(100)", "note": "It has a pose 0.39 eV lower in rev-vdW-DF2 that counts as broken, though its Rh–Cl distance is only 2.98 Å, so its energy depends on where a bond is taken to end. In DFT 3 of its 6 starts didn't stay whole, and the lowest of those became RhCl* + 2 Cl*, so this minimum may be a high and short-lived one, whose energy is no guide to how strongly the face binds it.", "rev-vdW-DF2": -5.17, "r²SCAN+rVV10": -5.62, "optB88-vdW": -5.13, "RPBE": -3.51}, {"member": "Rh(111)", "note": "In DFT 2 of its 5 starts didn't stay whole, and the lowest of those became RhCl2* + Cl*, so this minimum may be a high and short-lived one, whose energy is no guide to how strongly the face binds it.", "rev-vdW-DF2": -4.92, "r²SCAN+rVV10": -5.32, "optB88-vdW": -4.88, "RPBE": -3.1}, {"member": "Rh(211)", "note": "In DFT 1 of its 5 starts didn't stay whole, and the lowest of those became RhCl2* + Cl*, so this minimum may be a high and short-lived one, whose energy is no guide to how strongly the face binds it.", "rev-vdW-DF2": -6.21, "r²SCAN+rVV10": -6.7, "optB88-vdW": -6.12, "RPBE": -4.25}, {"member": "RhAl(110)", "note": "In DFT 3 of its 6 starts didn't stay whole, and the lowest of those became RhCl2* + Cl*, so this minimum may be a high and short-lived one, whose energy is no guide to how strongly the face binds it.", "rev-vdW-DF2": -4.64, "r²SCAN+rVV10": -4.97, "optB88-vdW": -4.6, "RPBE": -3.01}], "agreement": {"margin": 0.05, "all methods but RPBE": {"on_each_member's_sign": {"agree": 5, "disagree": 0}, "on_each_pair's_order": {"agree": 8, "disagree": 0, "too_close_to_tell": 2}}, "all methods": {"on_each_member's_sign": {"agree": 5, "disagree": 0}, "on_each_pair's_order": {"agree": 8, "disagree": 1, "too_close_to_tell": 1}}, "r²SCAN+rVV10 against rev-vdW-DF2": {"on_each_member's_sign": {"agree": 5, "disagree": 0}, "on_each_pair's_order": {"agree": 9, "disagree": 0, "too_close_to_tell": 1}, "mean_difference": -0.37, "mean_absolute_difference_as_percent_of_the_mean_size": 7.2, "mean_absolute_difference_in_changes_between_members_as_percent_of_their_mean_size": 21.0}, "optB88-vdW against rev-vdW-DF2": {"on_each_member's_sign": {"agree": 5, "disagree": 0}, "on_each_pair's_order": {"agree": 9, "disagree": 0, "too_close_to_tell": 1}, "mean_difference": 0.034, "mean_absolute_difference_as_percent_of_the_mean_size": 1.0, "mean_absolute_difference_in_changes_between_members_as_percent_of_their_mean_size": 7.4}, "RPBE against rev-vdW-DF2": {"on_each_member's_sign": {"agree": 5, "disagree": 0}, "on_each_pair's_order": {"agree": 9, "disagree": 1}, "mean_difference": 1.7, "mean_absolute_difference_as_percent_of_the_mean_size": 33.0, "mean_absolute_difference_in_changes_between_members_as_percent_of_their_mean_size": 36.6}}}]}